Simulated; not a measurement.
{"formula": "YbVO3", "space_group": "P-1", "property": "band gap", "method": {"name": "HSE06, without phonons or spin–orbit coupling", "program": "dft", "known_error": "In our tests on 44 magnetic insulators of 3d metals, HSE06 missed the measured gap, mostly an edge of absorption, by 0.7 eV on average, and was usually too wide."}, "notes": ["The least direct gap is taken within one spin.", "HSE06 can hold up moments and open a false gap in a compound that is really a metal, as many with one d electron or a mixed valence are.", "HSE06 with spin–orbit coupling isn't set up here for magnets.", "Spin–orbit coupling, which is left out, splits a partly filled f shell, and may change this gap markedly.", "Coordinates of k are in the reciprocal axes of the conventional cell.", "The remaining notes are on the crystal's structure and ground state.", "r²SCAN binds trivalent Yb too weakly, by about 0.6 eV for each Yb atom beyond its usual error, and divalent YbCl₂ by 0.4, in our tests against measurement. It also puts Yb's filled 4f levels too high, which narrows the gap of a compound of divalent Yb or closes it.", "r²SCAN+U can choose the wrong magnetic order, or give one to a crystal that really has none.", "With a U, an order of the d orbitals can distort a crystal far more than it really does."], "caution": "The crystal's structure or ground state is in some doubt; see the notes after the results.", "values": {"band_gap_eV": 1.42, "gap_type": "indirect, but nearly direct", "valence_top_at": "zone-boundary point k = (0.5, −0.5, 0)", "conduction_bottom_at": "zone-boundary point k = (0.5, 0, −0.5)", "least_direct_gap_eV": 1.44, "least_direct_gap_at": "zone-boundary point k = (0.5, −0.5, 0)", "band_gap_with_spin_orbit_eV": null, "sizes_of_the_largest_moments_within_atomic_spheres_μB": {"V": 1.5, "Yb": 0.97}}, "measured": ["Measured on YbVO3 (Pnma): ordered moment 1.37 μB (for V, 1.5 K, neutron powder diffraction).", "Measured on YbVO3 (distorted perovskite, Pnma): ordered moment 1.2 μB (for V, 4.2 K, neutron diffraction)."], "structure": {"cell": {"a": 5.241, "b": 5.525, "c": 7.566, "alpha": 90, "beta": 90.54, "gamma": 90.42}, "sites": [["Yb", "2i", 0.0168, 0.4324, 0.2456], ["Yb", "2i", 0.4791, 0.9338, 0.2499], ["V", "1a", 0, 0, 0], ["V", "1b", 0, 0, 0.5], ["V", "1e", 0.5, 0.5, 0], ["V", "1h", 0.5, 0.5, 0.5], ["O", "2i", 0.1092, 0.9623, 0.7466], ["O", "2i", 0.1903, 0.7036, 0.0563], ["O", "2i", 0.2076, 0.6915, 0.4466], ["O", "2i", 0.3042, 0.2003, 0.0539], ["O", "2i", 0.3039, 0.1996, 0.4448], ["O", "2i", 0.3954, 0.4652, 0.7513]], "relaxed_in": "r²SCAN+U (U = 1 eV on V)", "starting_structure": "a measured one from the Crystallography Open Database"}, "ground_state": {"method": "r²SCAN+U", "program": "dft", "energy_above_hull_meV_per_atom": 0, "band_gap_eV": 0.0, "band_gap_with_spin_orbit_eV": 0.0, "magnetic_order": "ferrimagnetic"}, "notes_on_the_results": {"notes": ["Both edges belong to the majority spin.", "The structure was relaxed as a metal's, since r²SCAN+U leaves it no gap.", "The remaining notes are on the crystal's structure and ground state.", "The crystal's relaxation began in space group Pnma with 20 atoms in the primitive cell, and didn't keep that symmetry.", "The crystal comes out as a metal with its U, which suits insulators: a U favours moments, and an order of charges or orbitals that would open a gap can be missed."]}, "run_times": {"this_property": ["HSE06 single point with band energies, 2 runs (20 atoms, 75 k-points, spin-polarised): 1.7 h (bands at 17 k-points) and 1.9 h (bands at 7 k-points) on 16 vCPUs (AMD EPYC)."]}}